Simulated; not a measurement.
{"formula": "Sr7Y6SeF30", "space_group": "R-3", "property": "spin–orbit splittings at the band edges", "method": {"name": "r²SCAN with spin–orbit coupling", "program": "dft", "known_error": "In our tests on 11 semiconductors with no atom heavier than tellurium, r²SCAN's split-off energies were typically 5% under the measured ones (in Carrier and Wei, arXiv:cond-mat/0403409), while its gaps are usually too narrow, and its spin splittings have had only one test against measurement (Sakano et al., arXiv:1205.3005)."}, "notes": ["The bands, and so the gap, were made self-consistent with spin–orbit coupling, with no atom moved.", "The crystal has an inversion, which with time reversal keeps every level twofold, so no band's spins are split.", "Coordinates of k are in the reciprocal axes of the conventional cell.", "The remaining notes are on the crystal's structure and ground state.", "The gap of a halide in r²SCAN is typically 25 to 35% too narrow, by our tests."], "structure": {"cell": {"a": 14.469, "c": 9.849}, "sites": [["Sr", "3a", 0, 0, 0], ["Sr", "18f", 0.0108, 0.4353, 0.6722], ["Y", "18f", 0.0521, 0.8668, 0.3246], ["Se", "3b", 0, 0, 0.5], ["F", "18f", 0.0235, 0.4424, 0.9245], ["F", "18f", 0.0282, 0.4257, 0.422], ["F", "18f", 0.0394, 0.8996, 0.7528], ["F", "18f", 0.0511, 0.8651, 0.087], ["F", "18f", 0.0579, 0.2319, 0.5038]], "relaxed_in": "r²SCAN", "starting_structure": "a guess, made by putting other elements into another crystal's structure, and relaxing or resizing it with learned potentials"}, "values": {"r²SCAN_gap_without_the_coupling_eV": 5.58, "r²SCAN_gap_with_the_coupling_eV": 5.49, "valence_top_at": "Γ", "conduction_bottom_at": "zone-boundary point k = (0.5, 0, 0.5)", "valence_split_off_energy_eV": 0.27, "valence_spin_splitting_meV": 0, "valence_spin_splitting_coefficient_α_eV_Å": 0, "conduction_spin_splitting_meV": 0, "conduction_spin_splitting_coefficient_α_eV_Å": 0}, "ground_state": {"method": "r²SCAN", "program": "dft", "energy_above_hull_meV_per_atom": 0, "magnetic_order": "none"}, "notes_on_the_results": {"notes": ["Without the coupling, the valence edge at the zone-boundary point k = (0.5, 0, 0.5) has three levels within 232 meV. With it, the second pair of levels there lies 106 meV lower than the first, and the third 388 meV lower. That fits one threefold level which the crystal field has split, with a split-off energy of 270 meV, though the levels' orbitals weren't examined.", "Without the coupling, the conduction edge isn't a threefold level that lies clear of the other bands, so it gets no split-off energy.", "The remaining notes are on the crystal's structure and ground state.", "The crystal's relaxation began in space group R3 with 44 atoms in the primitive cell, and ended within 0.03 Å of the higher symmetry of space group R-3."]}, "run_times": {"this_property": ["r²SCAN+SOC single point with band energies (44 atoms, 3×3×3 k-mesh, with a search for the band edges over many further k-points): 48 s on 16 vCPUs (AMD EPYC)."]}}